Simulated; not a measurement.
{"formula": "Tl3Bi3PuS8", "space_group": "R-3m", "property": "band gap", "method": {"name": "HSE06, without phonons or spin–orbit coupling", "program": "dft", "known_error": "We have no test on such magnets, and in our tests on four magnetic dioxides of actinides HSE06 missed the measured gap by 0.3 eV on average."}, "notes": ["Whether the gap is direct is judged in the zone of the magnetic cell, which is twice as large as the crystal's primitive cell and folds its bands.", "Spin–orbit coupling, which is left out, splits a partly filled f shell, and may change this gap markedly.", "The remaining notes are on the crystal's structure and ground state.", "A partly filled 5f shell has several states in r²SCAN, and a calculation can end in one that is up to 0.1 eV per atom above the lowest, with another gap and another ranking of the magnetic orders.", "r²SCAN puts the filled 5f levels of plutonium too high and the empty ones too low, so the real gap may be much wider than r²SCAN's.", "r²SCAN+rVV10 can choose the wrong magnetic order, or give one to a crystal that really has none."], "caution": "The crystal's structure or ground state is in some doubt; see the notes after the results.", "values": {"band_gap_eV": 1.17, "gap_type": "direct", "least_direct_gap_eV": 1.17, "band_gap_with_spin_orbit_eV": null}, "structure": {"cell": {"a": 8.096, "c": 22.296}, "sites": [["Tl", "9d", 0.5, 0, 0.5], ["Bi", "9e", 0.5, 0, 0], ["Pu", "3a", 0, 0, 0], ["S", "6c", 0, 0, 0.2624], ["S", "18h", 0.1599, 0.8401, 0.0682]], "relaxed_in": "r²SCAN+rVV10", "starting_structure": "a calculated one from the Alexandria database"}, "ground_state": {"method": "r²SCAN+rVV10", "program": "dft", "energy_above_hull_meV_per_atom": 27, "band_gap_eV": 0.56, "band_gap_with_spin_orbit_eV": 0.55, "magnetic_order": "antiferromagnetic"}, "notes_on_the_results": {"notes": ["HSE06 with spin–orbit coupling isn't set up here for magnets. The change that the coupling makes in r²SCAN+rVV10 would leave a gap of 1.16 eV, but what it does to this partly filled shell there needn't hold in HSE06.", "The remaining notes are on the crystal's structure and ground state.", "The ground state's moments on plutonium are the spins alone, without the orbital moments that spin–orbit coupling brings. The real moments on plutonium, and their order, may be quite different, or they may vanish.", "The spins lie 8.1 Å or more apart and hardly couple, so they would be paramagnetic at all but the lowest temperatures.", "The ground state's band edges weren't searched for again with spin–orbit coupling, so its gap with that may be too wide."]}, "run_times": {"this_property": ["HSE06 single point with band energies, 2 runs (30 atoms, 8 k-points, bands at 4 k-points, spin-polarised): 14 to 20 min each on 32 vCPUs (Intel Xeon).", "PBEsol+U single point, 2 runs (30 atoms, 4 k-points, spin-polarised): 43 s to 1.9 min each on 4 vCPUs (Intel Xeon).", "PBEsol+U single point (30 atoms, 4 k-points, spin-polarised): 80 s on 16 vCPUs (Intel Xeon).", "PBEsol+U search for the lowest filling of the orbitals (30 atoms, 4 k-points, spin-polarised, light settings): 3.7 min on 4 vCPUs (Intel Xeon).", "Together these used 19 vCPU-hours."]}}